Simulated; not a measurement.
{"formula": "KPdF3", "space_group": "Pm-3m", "property": "magnetic ground state among collinear orders", "method": {"name": "r²SCAN", "program": "dft", "known_error": "On insulators without a U in our tests, it told rightly whether a magnet has a net moment or is an antiferromagnet in 124 of 135, missed measured ordered moments by 0.4 μB on average, and gave an order to 9 of 22 that really have none. Its competing phases and elements may have used one too. Put on one zero, their energies agreed within 0.13 meV per atom in nine of ten, but about one magnetic run in fifty ended in another state."}, "notes": ["The moments are spins alone, and a site's is that within a sphere whose radius is about 0.4 of its atom's shortest bond.", "A real form can lie above another if it is made at high pressure or temperature. DFT can also misrank two forms, as r²SCAN puts rutile above anatase, and hcp Co above bcc."], "caution": "Some of these results are doubtful; see the notes after them.", "values": {"magnetic_order": "antiferromagnetic", "kind_of_order_is_decided_in_this_method": true, "net_moment_μB_per_formula_unit": 0.0, "site_moments_μB": {"Pd": [1.21, -1.21]}, "list_of_orders": [{"order": "the ground state's order (spins opposed in all of the Pd–Pd pairs at 4.24 Å)", "energy_meV_per_magnetic_atom": -367}, {"order": "spins opposed in 2/3 of the Pd–Pd pairs at 4.24 Å", "energy_meV_per_magnetic_atom": -234}, {"order": "spins opposed in 1/3 of the Pd–Pd pairs at 4.24 Å", "energy_meV_per_magnetic_atom": -93}, {"order": "parallel spins (0.3 μB on Pd)", "energy_meV_per_magnetic_atom": 0}]}, "structure": {"cell": {"a": 4.265}, "sites": [["K", "1a", 0, 0, 0], ["Pd", "1b", 0.5, 0.5, 0.5], ["F", "3c", 0, 0.5, 0.5]], "relaxed_in": "r²SCAN", "starting_structure": "a calculated one from the Materials Project"}, "ground_state": {"method": "r²SCAN", "program": "dft", "energy_above_hull_meV_per_atom": 7}, "notes_on_the_results": {"notes": ["By their coarse meshes of k-points, the list's energies can be several meV off.", "The crystal lies 7 meV per atom above another structure of this formula, one from our own calculations in space group Pnma.", "Spins are opposed in all of the Pd–Pd pairs at 4.26 Å and in none at 6.03 Å. The spins form alternating (111) layers, 2.5 Å apart. The pairs that F bridges at over 140° are Pd–F–Pd at 4.26 Å (180°), all opposed.", "This is the lowest state found from eight collinear starts. The list's distances and energies, per Pd, are from rougher runs with fewer k-points, on the structure relaxed from parallel spins. With the two compared states relaxed and with the full k-points, this state lies 370 meV per Pd below the state without moments. The list leaves out the state without moments, which lies at +3.4. In the list, the states at −93 and 0 are metals.", "Without a U, the gap in r²SCAN of a compound with moments on an open d shell can be several times too narrow."]}}